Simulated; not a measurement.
{"formula": "PbSn3S4", "space_group": "Pm", "property": "relaxed structure and formation energy", "method": {"name": "r²SCAN+rVV10", "program": "dft", "known_error": "On crystals of molecules or chains in our tests, it missed measured formation enthalpies by 0.07 eV per atom and volumes by 3% on average. Its competing phases and elements may have used any of our builds. Put on one zero, their energies agreed within 0.13 meV per atom in nine of ten, but about one magnetic run in fifty ended in another state."}, "notes": ["A learned potential took the relaxation's first steps, and DFT finished it. No distortion of lower symmetry was looked for, except any that an order of spins or orbitals brings, so the crystal may be unstable against one.", "The values with spin–orbit coupling rest on a further run, with no atom moved. All the others leave it out. In our tests on four compounds of Pb, formation energies lay 0.12 eV per atom below measured enthalpies on average without the coupling, and 0.03 below with it.", "The hull is built from a list of measured and predicted phases of these elements, in the same method. Most of those were relaxed by a learned potential and then loosely by DFT, which in a few left the potential's cell as it was.", "Without spin–orbit coupling, which lowers free atoms of Tl, Pb, Bi and Po, the cohesive energy is too high.", "A label such as Sn1 counts that element's sites, in the structure's order.", "The formation energy is relative to fcc Pb, grey Sn and orthorhombic S₈.", "Our list of phases has no other structure of this formula, so none was compared.", "Its two gaps alone don't show whether spin–orbit coupling has inverted the bands.", "Without spin–orbit coupling, the gap in r²SCAN+rVV10 of a compound of Pb, Bi or Po can be far wider than the real one, as it is in PbTe and Bi₂Te₃.", "With spin–orbit coupling a gap in r²SCAN+rVV10 is usually too narrow, unless the bands are inverted, so it needn't be nearer the real one than the gap without."], "caution": "Some of these results are doubtful; see the notes after them.", "structure": {"cell": {"a": 6.223, "b": 4.066, "c": 8.326, "beta": 111.25}, "sites": [["Pb", "1a", 0, 0, 0], ["Sn", "1a", 0.4807, 0, 0.5035], ["Sn", "1b", 0.4383, 0.5, 0.9548], ["Sn", "1b", 0.922, 0.5, 0.4535], ["S", "1a", 0.1705, 0, 0.6488], ["S", "1a", 0.6711, 0, 0.1512], ["S", "1b", 0.2183, 0.5, 0.3004], ["S", "1b", 0.7113, 0.5, 0.7886]], "relaxed_in": "r²SCAN+rVV10", "before_relaxation": {"source": "a calculated one from the Alexandria database", "space_group": "Pm", "cell": {"a": 6.372, "b": 4.123, "c": 8.334, "beta": 111.36}, "sites": [["Pb", "1a", 0, 0, 0], ["Sn", "1a", 0.4844, 0, 0.5028], ["Sn", "1b", 0.4456, 0.5, 0.9493], ["Sn", "1b", 0.9324, 0.5, 0.4485], ["S", "1a", 0.1786, 0, 0.6488], ["S", "1a", 0.678, 0, 0.1513], ["S", "1b", 0.2248, 0.5, 0.2942], ["S", "1b", 0.7178, 0.5, 0.7824]]}}, "values": {"formation_energy_eV_per_atom": -0.543, "energy_above_hull_meV_per_atom": 17, "cohesive_energy_eV_per_atom": 3.77, "band_gap_eV": 0.59, "gap_is_direct": false, "least_direct_gap_eV": 0.86, "density_g_per_cm3": 5.85, "volume_Å3_per_atom": 24.54, "magnetic_order": "none", "formation_energy_with_spin_orbit_eV_per_atom": -0.508, "band_gap_with_spin_orbit_eV": 0.46, "least_direct_gap_with_spin_orbit_eV": 0.74, "dimensions_of_bonding": 1, "is_polar": true, "nearest_neighbours_Å": {"Sn–S": 2.55, "Pb–S": 2.76}, "neighbours": {"Pb": "6 S at 2.76 to 3.45 Å and 2 Sn at 3.53 Å [1 more S at 3.90 Å]", "Sn1": "5 S (1 at 2.62, 2 at 2.77 and 2 at 3.06 Å) [1 more S at 3.54 Å]", "Sn2": "5 S (1 at 2.55, 2 at 2.68 and 2 at 3.21 Å) and 2 Pb at 3.53 Å [1 more S at 3.61 Å]", "Sn3": "5 S (1 at 2.59, 2 at 2.71 and 2 at 3.17 Å) [1 more S at 3.49 Å]", "S1": "5 Sn (1 at 2.62, 2 at 2.71 and 2 at 3.21 Å)", "S2": "4 Sn (2 at 2.68 and 2 at 3.17 Å) and 1 Pb at 2.76 Å", "S3": "3 Sn (1 at 2.59 and 2 at 2.77 Å) and 2 Pb at 3.13 Å", "S4": "3 Sn (1 at 2.55 and 2 at 3.06 Å) and 2 Pb at 2.86 Å"}, "shortest_distances_of_other_pairs_Å": {"Sn–Sn": 3.56}, "lowest_mixture_of_other_formulas": [{"formula": "SnS", "space_group": "Pnma", "share_of_atoms": 0.5, "formation_energy_eV_per_atom": -0.522, "structure_is_from": "the Materials Project"}, {"formula": "PbSnS2", "space_group": "Pmc2_1", "share_of_atoms": 0.5, "formation_energy_eV_per_atom": -0.598, "structure_is_from": "the Materials Project"}], "energy_above_that_mixture_meV_per_atom": 17}, "notes_on_the_results": {"notes": ["With a gap as narrow as this crystal's, r²SCAN+rVV10 can put the wrong valley lowest, as it does in Ge.", "Through its 6 S, Pb shares edges with 2 Pb and 6 Sn, and corners with 9 Sn. Through its 5 S, Sn1 shares edges with 2 Pb and 6 Sn, and corners with 5 Pb. Through their 5 S, Sn2 and Sn3 each share edges with 2 Pb and 6 Sn, and corners with 2 Pb and 4 Sn (Sn–S–Sn 166°).", "The strongest bonds, judged by their lengths, form chains, and the shortest contact between those is Sn–S at 3.06 Å.", "The relaxed crystal is itself among the listed phases, one from Alexandria.", "No moments survive from a start with parallel spins.", "The band gap is indirect, from a point near k = (0.21, 0, −0.05) to the zone-boundary point k = (0.5, 0, −0.5). The least direct gap lies at the zone-boundary point k = (0.5, 0, −0.5). Here k is in the reciprocal axes of the conventional cell."]}, "run_times": {"relaxation_and_ground_state": ["The learned potential PET-MAD, first guess at the structure, which DFT may not use (8 atoms): 20 s on 4 vCPUs (AMD EPYC).", "r²SCAN+rVV10 single point, 2 runs (8 atoms): 5 s (60 k-points) and 9 s (50 k-points, spin-polarised) on 4 vCPUs (AMD EPYC).", "r²SCAN+rVV10 relaxation, 2 runs (8 atoms): 13 s (96 k-points, 10 steps) and 24 s (200 k-points, 7 steps) on 16 vCPUs.", "r²SCAN+rVV10 single point with band energies (8 atoms, 120 k-points, bands at 200 k-points): 13 s on 16 vCPUs (Intel Xeon).", "r²SCAN+rVV10 single point with band energies, 2 runs (8 atoms, 120 k-points): 11 s (bands at 45 k-points) and 14 s (bands at 20 k-points) on 4 vCPUs.", "r²SCAN+rVV10+SOC single point with band energies, 2 runs (8 atoms, 60 k-points): 12 s (bands at 14 k-points) and 18 s (with a search for the band edges over many further k-points) on 16 vCPUs (Intel Xeon).", "Together these used 25 vCPU-minutes."]}}